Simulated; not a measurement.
{"formula": "BaGa2GeSe6", "space_group": "P1", "property": "second-order optical susceptibility", "method": {"name": "r²SCAN perturbation theory to third order, for the electrons at low frequency with the ions held, on the structure from r²SCAN+rVV10", "program": "The DFT code, with our own scripts for the figures over directions", "known_error": "In our tests on 17 crystals with gaps over 1.5 eV in r²SCAN, a main entry was typically 15% from the one measured with infrared light and at worst 3 times it, in NaNO₂, and small entries were far rougher."}, "notes": ["The response has local fields but no excitons, and keeps r²SCAN's own gap, which is about 2.3 eV on its k-mesh, though a mesh can miss the band edges.", "d is half of χ⁽²⁾, in Voigt's notation with x along a and y in the plane of a and b. Symmetry, and Kleinman's at low frequency, gives the entries that aren't listed, and all change sign in the inverted crystal.", "A powder's d is Kurtz and Perry's root mean square over orientations, which ignores phase matching. The largest d is a size, without its sign.", "The remaining notes are on the crystal's structure and ground state.", "The gap in r²SCAN+rVV10 is typically 20 to 30% too narrow, by our tests."], "values": {"powder_d_pm_per_V": 29.1, "largest_d_with_pump_and_harmonic_polarised_alike_pm_per_V": 47.2, "light_polarised_for_that_d": "at θ = 83° from z and φ = −163° from x", "d_pm_per_V": {"d11": 35.9, "d22": 24.4, "d23": -23.0, "d16": 21.1, "d12": -14.8, "d32": 11.6, "d13": -8.99, "d33": 8.75, "d31": -7.48, "d14": -7.43}, "refractive_indices_for_light_polarised": {"at θ = 48° from z and φ = −119° from x": 2.525, "at θ = 82° from z and φ = 144° from x": 2.547, "at θ = 43° from z and φ = 46° from x": 2.637}, "miller_ratio_pm_per_V": 0.165}, "structure": {"cell": {"a": 6.482, "b": 6.543, "c": 6.621, "alpha": 99.33, "beta": 102.23, "gamma": 99.08}, "sites": [["Ba", "1a", 0, 0, 0], ["Ga", "1a", 0.5412, 0.394, 0.8313], ["Ga", "1a", 0.806, 0.5329, 0.4162], ["Ge", "1a", 0.389, 0.8206, 0.5576], ["Se", "1a", 0.1259, 0.5893, 0.2783], ["Se", "1a", 0.2496, 0.1347, 0.5843], ["Se", "1a", 0.4455, 0.7372, 0.8956], ["Se", "1a", 0.5755, 0.2554, 0.1467], ["Se", "1a", 0.7219, 0.881, 0.4672], ["Se", "1a", 0.8866, 0.4474, 0.7573]], "relaxed_in": "r²SCAN+rVV10", "starting_structure": "a calculated one from the Materials Project"}, "ground_state": {"method": "r²SCAN+rVV10", "program": "dft", "energy_above_hull_meV_per_atom": 0, "magnetic_order": "none"}, "notes_on_the_results": {"notes": ["Miller's ratio is the powder's d over the cube of the mean linear susceptibility. The run bounds its own numerical error at 0.03 pm/V in an entry of d."]}, "run_times": {"this_property": ["r²SCAN DFPT Raman tensors and χ⁽²⁾ with their ground state (10 atoms, 4×4×4 k-mesh, further k-points of its own for the field's response): 9.2 min on 16 vCPUs (AMD EPYC)."]}}